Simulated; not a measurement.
{"material": "amorphous Si₃₆N₃₄H₃₀ at 2.530 g/cm³", "nominal_atomic_percent": {"H": 30.0, "N": 34.0, "Si": 36.0}, "how_its_cells_were_made": "Learned potentials (NEPs) cooled 6 melts of about 127 atoms (starting temperature 3600 to 4000 K) at 8 to 34 K/ps, at the stated density. Of several coolings of each, the amorphous one of lowest energy was annealed by the learned potential PET-MAD. The amorphous ones were 1 from NEP89 and 5 from the NEP fitted to PBEsol. VASP, in r²SCAN+rVV10 without spin, then relaxed each glass's atoms at 0 K. Springs hindered gas molecules from forming while it was hot. The density is an input. So fast a quench leaves far more dangling bonds than a real film has, and the composition may really crystallise or unmix.", "cell": "Number 2 of 6. One cell's values scatter about the glass's.", "atoms_in_the_cell": {"H": 39, "N": 43, "Si": 46}, "structure": {"method": "A learned potential's quench, last relaxed in r²SCAN+rVV10 by our DFT code.", "cubic_cell_side_angstrom": 10.827, "positions_angstrom": {"H": [[4.13, 7.29, 0.76], [6.96, 8.94, 5.33], [7.66, 5.92, 5.92], [7.96, 2.18, 6.07], [9.1, 3.58, 6.04], [9.98, 6.03, 6.43], [4.64, 6.06, 5.65], [5.33, 1.08, 9.13], [4.72, 2.22, 5.59], [2.98, 0.25, 4.84], [0.71, 10.24, 9.5], [8.5, 4.04, 7.68], [10.35, 8.56, 10.61], [4.33, 4.23, 4.62], [3.83, 3.72, 6.54], [4.82, 4.2, 2.36], [6.78, 7.02, 9.07], [9.3, 5.18, 4.28], [3.59, 1.45, 7.09], [2.68, 5.47, 5.42], [0.65, 7.57, 6.18], [2.82, 2.67, 5.25], [2.41, 4.4, 3.22], [10.5, 10.74, 10.6], [6.18, 7.4, 6.77], [10.18, 9.53, 6.73], [8.91, 5.99, 8.4], [3.5, 3.66, 1.42], [7.82, 8.74, 10.35], [9.36, 9.97, 8.81], [4.03, 6.76, 3.53], [6.27, 4.05, 6.04], [5.31, 10.02, 9.07], [6.24, 7.31, 4.3], [1.76, 5.65, 7.61], [0.17, 3.69, 7.73], [6.84, 8.59, 7.99], [8.54, 7.71, 7.36], [3.21, 5.44, 1.59]], "N": [[10.02, 7.91, 2.25], [9.94, 0.0, 2.31], [0.94, 1.46, 6.56], [0.62, 3.92, 5.02], [5.21, 5.27, 8.03], [7.99, 6.33, 2.86], [10.41, 2.16, 1.1], [9.39, 2.66, 3.59], [7.59, 9.23, 2.73], [3.17, 5.94, 9.81], [1.35, 7.83, 8.99], [9.47, 1.78, 8.52], [7.78, 3.92, 1.54], [10.31, 5.04, 1.71], [1.22, 1.59, 3.61], [3.26, 1.49, 0.4], [2.82, 8.44, 5.12], [1.27, 6.85, 0.82], [6.52, 3.05, 3.89], [6.35, 0.49, 4.82], [1.59, 3.93, 0.08], [8.38, 6.24, 0.1], [2.51, 10.03, 7.78], [0.39, 9.35, 4.26], [1.04, 6.54, 3.76], [4.17, 1.73, 3.13], [8.04, 0.58, 10.59], [5.78, 2.35, 0.84], [4.06, 3.33, 9.49], [2.82, 9.42, 10.8], [1.65, 1.8, 8.93], [7.04, 3.16, 9.57], [7.61, 1.13, 2.29], [9.0, 7.99, 4.89], [2.81, 10.46, 2.22], [8.85, 10.81, 4.87], [4.94, 9.27, 3.6], [5.44, 10.5, 1.04], [5.56, 5.14, 0.13], [3.67, 7.53, 7.59], [7.32, 0.2, 7.56], [9.74, 4.09, 9.97], [4.93, 9.71, 6.5]], "Si": [[0.28, 7.36, 10.23], [10.58, 1.71, 2.76], [0.13, 9.34, 2.53], [1.74, 5.06, 4.36], [3.68, 10.72, 0.75], [9.84, 9.47, 5.3], [2.46, 6.67, 8.44], [5.52, 2.51, 8.88], [6.28, 6.37, 3.17], [4.99, 6.59, 6.98], [7.19, 7.4, 10.44], [8.59, 7.85, 3.21], [2.22, 8.92, 1.64], [6.06, 9.81, 7.82], [7.81, 2.75, 2.82], [3.59, 8.21, 3.56], [8.6, 5.4, 1.57], [7.67, 0.76, 5.92], [8.62, 3.27, 8.92], [2.35, 5.5, 0.41], [9.51, 5.79, 9.72], [5.21, 3.81, 7.04], [5.76, 9.72, 5.0], [5.52, 7.0, 1.1], [0.24, 2.24, 7.98], [4.57, 4.99, 9.6], [2.77, 0.75, 3.45], [8.77, 6.86, 6.17], [1.2, 7.93, 4.86], [5.88, 9.13, 2.11], [4.23, 2.42, 1.53], [2.6, 2.64, 10.12], [1.9, 9.43, 9.3], [9.59, 0.7, 0.6], [2.3, 0.91, 7.56], [3.4, 8.97, 6.7], [8.52, 0.36, 8.86], [6.66, 0.88, 0.85], [10.75, 3.76, 0.51], [1.38, 2.38, 5.17], [5.44, 4.39, 3.68], [6.56, 3.79, 0.32], [9.76, 3.88, 4.77], [0.25, 6.54, 2.21], [8.31, 10.71, 3.21], [5.4, 1.83, 4.35]]}}, "density": {"method": "It's an input.", "g_per_cm3": 2.53}, "pressure": {"method": "The static pressure at that density, in r²SCAN+rVV10 by our DFT code.", "known_error": "It was within 1.5 GPa of VASP's in 19 films. It depends on the quench, and isn't a prediction of a deposited film's stress.", "gpa": 4.1}, "thermal_conductivity": {"method": "Calculated by the harmonic theory of Allen and Feldman, in r²SCAN+rVV10 without spin, by our plane-wave PAW DFT code. That relaxed the cell's atoms again at its volume, to 0.003 eV/Å, and found its force constants by perturbation theory, at 500 eV and the k-point (¼, ¼, ¼). They were interpolated to 4×4×4 wavevectors, with the long-ranged forces of the Born charges. A mode's diffusivity sums its couplings to the others by the heat flux, and we gave that sum's delta function a Gaussian's standard deviation of 1.8 meV, which is four spacings of the lower half of the modes. The modes have Bose–Einstein statistics, and the structure is frozen at every temperature. Anharmonicity, the long free paths of sound waves, any electrons' heat and a film's interfaces are left out.", "known_error": "It failed its check, and can read far too low. For 17 films of silicon nitride, silicon and carbon at room temperature, it gave a median 0.7 of the measured value, and 0.4 to 1.0 for eight in ten. It told them apart no better than one constant does. Hydrogenated silicon came out at a third of the measured value, and a bulk diamond-like carbon at under a tenth. Three carbon films read 0.8 to 1.5 at room temperature, and 0.4 to 0.9 at 100 K.", "cautions": ["Some of these results are doubtful; see the notes after them."], "at_300_k_w_per_m_k": 0.912, "along_x_y_and_z_at_300_k_w_per_m_k": [0.979, 0.949, 0.807], "by_temperature_w_per_m_k": {"100 K": 0.374, "150 K": 0.564, "200 K": 0.71, "250 K": 0.823, "300 K": 0.912, "400 K": 1.04, "500 K": 1.12, "600 K": 1.17}, "notes_on_the_results": {"cautions": ["In this cell, halving or doubling the Gaussian changes the value at 100 K by 12%."]}}, "dielectric_response": {"method": "Perturbation theory in r²SCAN+rVV10 by our DFT code, on a shifted 2×2×2 mesh, with the ions' part from the harmonic modes at Γ. One soft mode can dominate that part in a cell.", "known_error": "These weren't checked against measurements, and defect levels in a quenched cell's gap can inflate them. In 16 cells the electronic constant was a median 7% above that of a method in VASP, and the static one 11%.", "electronic_dielectric_constant": 4.29, "static_dielectric_constant": 7.84, "mean_born_charges_e": {"H": -0.46, "N": -2.52, "Si": 2.75}}, "run_times": ["r²SCAN+rVV10 relaxation, perturbation theory with a field and Allen–Feldman sums in our DFT code (128 atoms): 801 s on 16 vCPUs (AMD EPYC)."]}